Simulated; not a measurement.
{"title": "Selective deposition: a molecule's loss from a full layer of EtOH [ethanol] on amorphous HfO₂ with 6.7 OH per nm², by H₂ [hydrogen]", "notation": "A star marks what is bound to the surface. Where an atom or a bond is called the face's, it may be the layer's.", "scope": "Only a few sorts of loss were searched, and “the by-product” is whatever leaves the layer. No other isomer of what leaves was searched.", "series": [{"series": "Selective deposition: a molecule's loss from a layer of EtOH [ethanol] on each surface, by H₂ [hydrogen]", "what_changes": "the surface"}, {"series": "Selective deposition: a molecule's loss from a layer of each inhibitor on amorphous HfO₂ with 6.7 OH per nm², by H₂ [hydrogen]", "what_changes": "the inhibitor"}, {"series": "Selective deposition: a molecule's loss from a layer of EtOH [ethanol] on amorphous HfO₂ with 6.7 OH per nm², by each co-reactant", "what_changes": "the co-reactant"}], "method": {"slab": "The slab was cut from a glass that the learned potential PET-MAD-S 1.6 quenched from the melt, and that r²SCAN+rVV10 relaxed to zero stress. Its lower part is held, and carries three split water molecules. That potential placed the water, and annealed the slab, and r²SCAN+rVV10 then chose among several forms. It carries a layer of C₂H₅O from EtOH, held by O–Hf bonds, in place of some of the face's OH (EtOH + OH* → C₂H₅O* + H₂O), with 7 in the cell, or 5.9 per nm². Learned potentials proposed that packing, and it's full by our own criterion. For each sort of loss up to three molecules were tried, from the half that the potential finds better held (or the nearest pairs, for a disulfide), and the easiest is given. A weaker one may go sooner, and the last ones later. For this record DFT relaxed all but the 49 held atoms of the slab's 147 (Hf₂₈C₁₄H₄₂O₆₃), in a periodic cell of 11.05 by 10.82 Å at 92° (1.19 nm²) that is 32.5 Å high.", "dft": "Plane-wave PAW DFT, with a cutoff of 540 eV (around which the plane waves fade out), the Γ point alone, Gaussian smearing of 0.01 eV and a dipole correction. Each gas is one molecule in a box, at the same cutoff. Structures were converged on r²SCAN+rVV10's own forces, to 0.03 eV/Å unless a doubt says otherwise, by our optimiser, in which a learned potential only chooses the next point. Each energy is then a single point with a search for lower electronic states, magnetic ones included. The values in HSE06-D3(BJ), optB88-vdW, rev-vdW-DF2 and ωB97M-V are such single points on r²SCAN+rVV10's structures, and not those methods' own minima or saddles.", "search_for_poses": "The bound state is the lowest unreacted one that the searches for reactions met, so only places near the reacting sites were tried.", "search_for_reactions": "The sorts of reaction were chosen by rule, from the molecule's groups and the face's sites. Each was searched with the potential PET-MAD (PET-MAD-S 1.6, learned from r²SCAN without spin), with D3(BJ) added, from many docked starts at a few sites of each kind, by climbing from half-made bonds and by driving them. DFT followed the likeliest paths of the likeliest sorts, going by their tops and by how firmly their products are held. A product is its own path's, and a lower one may lie at another site. A saddle has a negative curvature in DFT, and was followed down on both sides. No barrier was searched for between the gas, the bound state and a path's own start. A lower path, or another reaction altogether, may exist.", "warnings": "The optimiser's points go through the program's interface for dynamics, which can warn of a trajectory's energy whenever the search jumps to an unrelated structure. A real change of electronic state at a given structure shows against its single point, and is then listed as a doubt.", "states": "All of these are r²SCAN+rVV10's, unless a key names another method. An atom's number is its place in the cell, and a bonded neighbour is any atom within about 1.3 times the sum of the covalent radii, which at a saddle can be a mere contact. Energies count from the surface before the step, with any arriving gas far away. An imaginary wavenumber is from DFT's curvature along a direction that the optimiser's model gave, so its size is a lower limit. A slab's gap and edges are those of the whole thin slab at its k-points, surface states and underside included, so they aren't the material's own. Where a molecule has no bound empty level, its LUMO is a state of its box. The dipole is the whole cell's, and is positive where its positive end is on top. Lists of vibrations hold the other atoms still, and so can give a smaller imaginary one. Positions are those of the molecule and the atoms that hold it, with the vacuum along +z."}, "known_errors": ["This method's transition states missed our check against measurements: r²SCAN+rVV10 put 18 of 19, mostly of small molecules on silicon and metals, lower against the gas than experiments do, and was off by 0.38 eV on average (76% of their mean size, or 3.7 decades in a rate at 250 °C), and rev-vdW-DF2 by 0.30 eV (59%). A second check judged r²SCAN+rVV10's mean errors by pass marks that we fixed beforehand. Its measurements are mostly of small molecules, and its desorptions mostly of weakly bound ones, near 200 K. The 55 free-energy barriers to desorption from metals were 22% off, mostly too high, which passes, but is no better than guessing one value for all (rev-vdW-DF2 was 30% off, mostly too low, and misses). Without Au and Ag r²SCAN+rVV10's error is 32%, which would miss. The 31 on bare oxides and graphite were 18% off, which passes (rev-vdW-DF2 was 29% off, and misses). The 20 prefactors of desorption were 1.5 decades off, mostly too high, which only just passes, but is no better than guessing one value for all. The 16 free-energy barriers to a first reaction on metals were 26% off, mostly too low, which misses (rev-vdW-DF2 was 26% off, mostly too low, and misses). The 14 free-energy barriers to a layer's decomposition on metals were 51% off, mostly too high, which misses, and is no better than guessing one value for all (rev-vdW-DF2 was 50% off, and misses). The worst was four times too high, in a perfect layer that left its fragments no free site, and 3 more layers gave no value. The 10 chances that a precursor reacts at a collision were 4.2 decades off, too high in 8, which misses, and is no better than guessing one value for all (rev-vdW-DF2 was 4.0 decades off, too high in 8, and misses). About half of those references are our estimates from the dose that saturates a face, whereas the calculation is for its best site. The 12 chances that H₂ or CH₄ reacts at a collision with a metal were 1.6 decades off, too high in 12, which passes (rev-vdW-DF2 was 1.0 decades off, too high in 10, and passes). The 43 full layers' densities were 27% off, which misses. On metals the outcome was right for 42 of 43 molecules that react on heating, and 18 of 27 that leave whole, which misses. Another 5 of its slowest cases hadn't ended. No rate was checked for a precursor of Mo, Ru or Hf, on a native oxide, or for any precursor on a layer.", "Outside the rates, energies are electronic ones, extrapolated to no smearing, with no zero-point, thermal or entropy terms and no spin–orbit coupling. They hold for this slab and coverage, and the slab's size wasn't varied for this case.", "The layer is one small, perfect patch, and its neighbours' rearranging adds noise to every energy. A molecule beside a gap, a step or an earlier loss may go much sooner. One that has made further bonds to the face or to its neighbours, which this layer leaves out, may go much later.", "These are calculated steps on ideal slabs, and no forecast of whether or where a film grows, even where the methods agree. A rule that we built on such steps called 22 of 50 published cases of selective deposition rightly (44%), where always saying “no selectivity” gets 25."], "doubts": ["This is one patch of 1.2 nm² of one glass, whose sites differ from each other and from other patches'."], "binding": {"reference": "The binding counts from another form of the surface, 0.04 eV below the prepared one in r²SCAN+rVV10, which was met in this search, so that the surface's own rearrangement isn't taken for binding. “The surface alone” below is that form, whose levels and dipole can differ from the prepared one's.", "value": {"quantity": "adsorption energy, which is negative where it binds. With its sign turned it's the barrier to desorption, if none lies in the way of adsorption", "eV": {"r²SCAN+rVV10": -0.14, "HSE06-D3(BJ)": -0.14, "optB88-vdW": -0.14, "rev-vdW-DF2": -0.1, "ωB97M-V": -0.19}, "agreement": "The slab's 5 methods with dispersion agree on the sign, and span 0.09 eV, or 64% of r²SCAN+rVV10's value."}, "held_by": "no bond or hydrogen bond, going by distances", "shortest_distances_Å": {"its H to the face's Hf": 2.8}, "states": {"the surface alone": {"bonded_neighbours_Å": {"Hf71": "O142 1.99, O78 2.05, O70 2.11, O56 2.12, O61 2.14, O67 2.18"}, "bader_charges_e": {"Hf71": 2.71}, "gap_eV": {"r²SCAN+rVV10": 4.36, "HSE06-D3(BJ)": 5.42}, "band_edges_from_the_vacuum_eV": {"r²SCAN+rVV10": {"highest_filled": -5.29, "lowest_empty": -0.93}, "HSE06-D3(BJ)": {"highest_filled": -5.99, "lowest_empty": -0.58}}, "dipole_e_Å": 0.77}, "the free molecule": {"bonded_neighbours_Å": {"H148": "H149 0.74", "H149": "H148 0.74"}, "bader_charges_e": {"H148": 0.0, "H149": 0.0}, "homo_lumo_gap_eV": {"r²SCAN+rVV10": 10.91, "HSE06-D3(BJ)": 11.49}}, "the bound molecule": {"bonded_neighbours_Å": {"Hf71": "O142 1.99, O78 2.05, O56 2.11, O70 2.11, O61 2.15, O67 2.19", "H148": "H149 0.75", "H149": "H148 0.75"}, "bader_charges_e": {"Hf71": 2.72, "H148": 0.03, "H149": -0.04, "sum over the atoms from the gas": 0.0}, "gap_eV": {"r²SCAN+rVV10": 4.38, "HSE06-D3(BJ)": 5.44}, "dipole_e_Å": 0.76}}, "vibrations": {"method": "r²SCAN+rVV10, harmonic, with imaginary wavenumbers written as negative", "moving_atoms": "H2", "zero_point_energy_less_the_reactants_eV": 0.09, "wavenumbers_per_cm": [4304, 497, 372, 319, 296, 173]}, "positions_Å": "O56 6.76 6.87 13.46; O61 8.29 4.71 14.84; O67 7.91 8.73 14.92; O70 5.79 5.48 15.86; Hf71 7.51 6.63 15.43; O78 9.55 6.83 15.57; O142 7.46 6.97 17.39; H148 5.04 8.23 15.54; H149 5.41 8.32 16.18"}, "reactions": [{"sort": "the group's replacement by the co-reactant", "equation": "C₂H₅O* + H₂ → EtOH + H*", "reacting_bonds": {"where_the_path's_search_began": "at a Hf atom bonded to six O, for the second molecule that was tried", "bonds_to_form": ["H149–O142", "H148–Hf71"], "bonds_to_break": ["H148–H149"], "bonds_free_to_break_or_stay": ["O142–Hf71"]}, "outcome": "One saddle was found on the path.", "reference": "Its energies count from another form of the surface, 0.04 eV below the prepared one in r²SCAN+rVV10.", "values": [{"quantity": "barrier, from the bound molecule to the highest saddle", "eV": {"r²SCAN+rVV10": 1.17, "HSE06-D3(BJ)": 1.16, "optB88-vdW": 1.25, "rev-vdW-DF2": 1.18, "ωB97M-V": 1.3}, "agreement": "The slab's 5 methods with dispersion span 0.14 eV, or 12% of r²SCAN+rVV10's value."}, {"quantity": "energy of the highest saddle, from the reactants apart", "eV": {"r²SCAN+rVV10": 1.03, "HSE06-D3(BJ)": 1.03, "optB88-vdW": 1.11, "rev-vdW-DF2": 1.08, "ωB97M-V": 1.11}, "agreement": "The slab's 5 methods with dispersion agree on the sign, and span 0.08 eV, or 8% of r²SCAN+rVV10's value."}, {"quantity": "reaction energy with all the products on the surface, from the reactants apart", "eV": {"r²SCAN+rVV10": 0.93, "HSE06-D3(BJ)": 0.87, "optB88-vdW": 1.0, "rev-vdW-DF2": 0.99, "ωB97M-V": 0.86}, "agreement": "The slab's 5 methods with dispersion agree on the sign, and span 0.14 eV, or 15% of r²SCAN+rVV10's value."}, {"quantity": "reaction energy with the by-product in the gas, from the reactants apart", "eV": {"r²SCAN+rVV10": 1.65, "HSE06-D3(BJ)": 1.49, "optB88-vdW": 1.73, "rev-vdW-DF2": 1.55, "ωB97M-V": 1.58}, "agreement": "The slab's 5 methods with dispersion agree on the sign, and span 0.24 eV, or 15% of r²SCAN+rVV10's value."}, {"quantity": "desorption energy of the by-product, which includes the surface's relaxation afterwards, with no barrier searched for", "eV": {"r²SCAN+rVV10": 0.72, "HSE06-D3(BJ)": 0.63, "optB88-vdW": 0.73, "rev-vdW-DF2": 0.56, "ωB97M-V": 0.72}, "agreement": "The slab's 5 methods with dispersion agree on the sign, and span 0.17 eV, or 24% of r²SCAN+rVV10's value."}], "states": [{"state": "the path's start", "is": "a minimum", "energy_eV": -0.14, "lengths_Å": {"H149–O142": 2.73, "H148–Hf71": 2.95, "H148–H149": 0.75, "O142–Hf71": 1.99}, "bonded_neighbours_Å": {"Hf71": "O142 1.99, O78 2.05, O56 2.11, O70 2.11, O61 2.15, O67 2.19", "O142": "C141 1.40, Hf71 1.99", "H148": "H149 0.75", "H149": "H148 0.75"}, "bader_charges_e": {"Hf71": 2.72, "O142": -1.24, "H148": 0.03, "H149": -0.04, "sum over the atoms from the gas": 0.0}, "gap_eV": {"r²SCAN+rVV10": 4.38, "HSE06-D3(BJ)": 5.44}, "dipole_e_Å": 0.76}, {"state": "the saddle", "is": "a saddle", "energy_eV": 1.03, "lengths_Å": {"H149–O142": 1.18, "H148–Hf71": 2.05, "H148–H149": 1.08, "O142–Hf71": 2.24}, "angles_deg": {"H148–H149–O142": 151, "Hf71–O142–H149": 69, "H149–H148–Hf71": 79, "O142–Hf71–H148": 61}, "imaginary_wavenumber_per_cm": 850, "bonded_neighbours_Å": {"Hf71": "H148 2.05, H149 2.12, O56 2.05, O78 2.06, O70 2.12, O67 2.18, O61 2.20, O142 2.24", "O142": "H149 1.18, C141 1.42, Hf71 2.24", "H148": "Hf71 2.05", "H149": "O142 1.18, Hf71 2.12"}, "bader_charges_e": {"Hf71": 2.69, "O142": -1.19, "H148": -0.47, "H149": 0.43}, "gap_eV": {"r²SCAN+rVV10": 4.37, "HSE06-D3(BJ)": 5.37}, "dipole_e_Å": 0.8}, {"state": "the path's end", "is": "a minimum", "energy_eV": 0.93, "lengths_Å": {"H149–O142": 0.99, "H148–Hf71": 1.93, "H148–H149": 1.6, "O142–Hf71": 2.37}, "bonded_neighbours_Å": {"Hf71": "H148 1.93, O56 2.03, O78 2.07, O70 2.13, O67 2.19, O61 2.26, O142 2.37", "O142": "H149 0.99, C141 1.43, Hf71 2.37", "H148": "Hf71 1.93", "H149": "O142 0.99"}, "bader_charges_e": {"Hf71": 2.64, "O142": -1.19, "H148": -0.57, "H149": 0.58}, "gap_eV": {"r²SCAN+rVV10": 4.37, "HSE06-D3(BJ)": 5.15}, "dipole_e_Å": 0.9}, {"state": "the surface after the step", "is": "a minimum", "lengths_Å": {"H148–Hf71": 1.88}, "bonded_neighbours_Å": {"Hf71": "H148 1.88, O78 2.04, O56 2.05, O70 2.10, O61 2.17, O67 2.17", "H148": "Hf71 1.88"}, "bader_charges_e": {"Hf71": 2.6, "H148": -0.58}, "gap_eV": {"r²SCAN+rVV10": 4.32, "HSE06-D3(BJ)": 5.26}, "band_edges_from_the_vacuum_eV": {"r²SCAN+rVV10": {"highest_filled": -5.34, "lowest_empty": -1.02}, "HSE06-D3(BJ)": {"highest_filled": -5.87, "lowest_empty": -0.62}}, "dipole_e_Å": 0.7}, {"state": "the leaving gas", "is": "a molecule of C₂H₆O", "lengths_Å": {"H149–O142": 0.96}, "bonded_neighbours_Å": {"O142": "H149 0.96, C141 1.43", "H149": "O142 0.96"}, "bader_charges_e": {"O142": -1.11, "H149": 0.56}, "homo_lumo_gap_eV": {"r²SCAN+rVV10": 6.34, "HSE06-D3(BJ)": 6.96}}], "vibrations_at_its_top": {"method": "r²SCAN+rVV10, harmonic, with imaginary wavenumbers written as negative", "moving_atoms": "C2H7HfO", "zero_point_energy_less_the_reactants_eV": 0.12, "wavenumbers_per_cm": [3102, 3099, 3020, 3004, 2969, 1854, 1568, 1496, 1476, 1473, 1405, 1379, 1316, 1303, 1169, 1118, 1064, 1011, 900, 806, 637, 485, 358, 287, 222, 197, 179, 155, 141, 121, 88, 78, -851]}, "positions_Å": {"the saddle": "Hf71 7.46 6.66 15.40; C140 9.50 5.38 18.80; C141 8.77 6.67 18.49; O142 7.69 6.39 17.61; H143 8.83 4.66 19.26; H144 10.34 5.57 19.47; H145 9.89 4.95 17.87; H146 8.37 7.11 19.41; H147 9.46 7.39 18.03; H148 6.27 7.75 16.66; H149 6.90 7.23 17.37", "the surface after the step": "O56 6.74 6.89 13.46; O61 8.30 4.69 14.84; O67 7.90 8.73 14.90; O70 5.83 5.47 15.85; Hf71 7.51 6.65 15.35; O78 9.52 6.83 15.62; H148 7.08 7.26 17.07"}}], "rates": {"about": "Rates are by transition-state theory, from each named method's energies on r²SCAN+rVV10's structures, with a value for each temperature. The spread is the range of the methods' logarithms. rev-vdW-DF2 and optB88-vdW are close kin, so their agreement shows little. Gases are ideal, with their translation, rigid rotation, symmetry number and spin. Calculated vibrations are r²SCAN+rVV10's harmonic ones, of the whole molecule and of the surface's light atoms that it engages. A small imaginary one counts as real, and any under 50 cm⁻¹ is raised to that. Every site is taken to cover 0.2 nm², to match the calculated one, to ignore its neighbours and to trap each molecule that strikes it while it's empty. Desorption follows from that by detailed balance. “At once” marks a constant over kT/h, about 10¹³ s⁻¹, where this theory fails and no spread is given. A reaction's rate is how fast an unreacted site is converted for good, if that were its only reaction. A layer's group that leaves as a molecule counts as lost only once it's in the gas. The rate includes the wait for a molecule, so it can't exceed the collisions, and methods that all reach that limit may still differ on the barrier. Tunnelling, other conformers and a weakly bound molecule's free gliding are left out, so the spread isn't the whole error. These are single steps on an ideal face, and not rates of growth.", "celsius": [150, 250, 350, 450], "gas_pressure_Pa": 10, "log10_collisions_with_a_site_per_second": [5.3, 5.2, 5.2, 5.1], "the_whole_molecule": {"vibrations": "calculated", "entropy_of_adsorption_J_per_mol_K_at_250_C_and_1_bar": -97, "desorption": {"log10_rate_constant_per_second": {"r²SCAN+rVV10": ["at once", "at once", "at once", "at once"], "rev-vdW-DF2": ["at once", "at once", "at once", "at once"], "optB88-vdW": ["at once", "at once", "at once", "at once"], "HSE06-D3(BJ)": ["at once", "at once", "at once", "at once"], "ωB97M-V": ["at once", "at once", "at once", "at once"]}}, "log10_share_of_sites_taken_if_it_did_not_react": {"r²SCAN+rVV10": [-8.4, -8.5, -8.6, -8.6], "rev-vdW-DF2": [-8.9, -8.9, -8.9, -8.9], "optB88-vdW": [-8.3, -8.5, -8.5, -8.6], "HSE06-D3(BJ)": [-8.4, -8.5, -8.6, -8.7], "ωB97M-V": [-7.8, -8.0, -8.2, -8.3], "spread": [1.1, 0.9, 0.7, 0.6]}}, "reactions": [{"equation": "C₂H₅O* + H₂ → EtOH + H*", "vibrations": "calculated", "over_its_transition_state_from_the_bound_molecule": {"log10_prefactor_per_second_at_250_C": 11.7, "arrhenius_activation_energy_eV_at_250_C": {"r²SCAN+rVV10": 1.14, "rev-vdW-DF2": 1.15, "optB88-vdW": 1.22, "HSE06-D3(BJ)": 1.14, "ωB97M-V": 1.27}, "log10_rate_constant_per_second": {"r²SCAN+rVV10": [-1.9, 0.7, 2.5, 3.8], "rev-vdW-DF2": [-2.0, 0.6, 2.4, 3.7], "optB88-vdW": [-2.9, -0.1, 1.8, 3.2], "HSE06-D3(BJ)": [-1.9, 0.7, 2.5, 3.8], "ωB97M-V": [-3.4, -0.5, 1.4, 2.8], "spread": [1.5, 1.2, 1.1, 1.0]}}, "log10_reverse_rate_constant_per_second": {"r²SCAN+rVV10": [12.5, 12.5, 12.5, 12.6], "rev-vdW-DF2": [12.6, 12.6, 12.6, 12.6], "optB88-vdW": [12.4, 12.4, 12.5, 12.5], "HSE06-D3(BJ)": [11.8, 11.9, 12.0, 12.1], "ωB97M-V": [10.7, 11.1, 11.3, 11.5], "spread": [1.9, 1.5, 1.3, 1.1]}, "desorption_of_its_by_product": {"log10_prefactor_per_second_at_250_C": 17.3, "arrhenius_activation_energy_eV_at_250_C": {"r²SCAN+rVV10": 0.62, "rev-vdW-DF2": 0.47, "optB88-vdW": 0.63, "HSE06-D3(BJ)": 0.53, "ωB97M-V": 0.62}, "log10_rate_constant_per_second": {"r²SCAN+rVV10": [9.9, 11.3, 12.3, 12.9], "rev-vdW-DF2": [11.7, 12.8, "at once", "at once"], "optB88-vdW": [9.7, 11.2, 12.2, 12.8], "HSE06-D3(BJ)": [10.9, 12.2, 13.0, "at once"], "ωB97M-V": [9.8, 11.3, 12.2, 12.9], "spread": [2.0, 1.6, null, null]}}, "log10_chance_that_a_colliding_molecule_reacts_before_it_leaves": {"r²SCAN+rVV10": [-18.1, -14.2, -11.7, -10.2], "rev-vdW-DF2": [-17.0, -13.7, -11.7, -10.4], "optB88-vdW": [-19.1, -15.0, -12.4, -10.7], "HSE06-D3(BJ)": [-16.4, -13.2, -11.3, -10.1], "ωB97M-V": [-17.3, -14.0, -12.0, -10.6], "spread": [2.7, 1.8, 1.1, 0.6]}, "log10_rate_per_site_per_second": {"r²SCAN+rVV10": [-12.8, -9.0, -6.6, -5.0], "rev-vdW-DF2": [-11.8, -8.5, -6.6, -5.3], "optB88-vdW": [-13.8, -9.8, -7.2, -5.6], "HSE06-D3(BJ)": [-11.1, -8.0, -6.2, -4.9], "ωB97M-V": [-12.1, -8.7, -6.8, -5.5], "spread": [2.7, 1.8, 1.0, 0.7]}}]}, "run_times": ["r²SCAN+rVV10 relaxation, with the learned potential PET-MAD choosing the steps, 5 runs (140 to 149 atoms): 67 to 133 s each on 16 vCPUs (AMD EPYC).", "r²SCAN+rVV10 single point, with a search for lower electronic states, 8 runs (140 to 149 atoms): 150 to 259 s each on 16 vCPUs (AMD EPYC).", "r²SCAN+rVV10 relaxation of a molecule in the DFT code, with the learned potential PET-MAD choosing the steps, 2 runs (2 to 9 atoms): 13 to 32 s each on 8 vCPUs (AMD EPYC).", "r²SCAN+rVV10 single point of a molecule in the DFT code, with a search for lower electronic states, 2 runs (2 to 9 atoms): 18 to 35 s each on 8 vCPUs (AMD EPYC).", "search for the step's paths with the learned potential PET-MAD and D3(BJ) (149 atoms): 5,434 s on 32 vCPUs (AMD EPYC).", "r²SCAN+rVV10 search for saddles and their ends in the DFT code, with the learned potential PET-MAD choosing the steps (149 atoms): 1,081 s on 16 vCPUs (AMD EPYC).", "anneals by molecular dynamics, and relaxations with a learned potential, and not DFT (140 atoms): 56 s on one shared H100.", "rev-vdW-DF2 single point of a molecule in the DFT code, with a search for lower electronic states, 2 runs (2 to 9 atoms): 10 to 19 s each on 8 vCPUs (AMD EPYC).", "optB88-vdW single point of a molecule in the DFT code, with a search for lower electronic states, 2 runs (2 to 9 atoms): 10 to 22 s each on 8 vCPUs (AMD EPYC).", "HSE06-D3(BJ) single point of a molecule in the DFT code, with a search for lower electronic states, 2 runs (2 to 9 atoms): 9 to 22 s each on 8 vCPUs (AMD EPYC).", "ωB97M-V single point of a molecule in the DFT code, with a search for lower electronic states, 2 runs (2 to 9 atoms): 25 to 66 s each on 8 vCPUs (AMD EPYC).", "rev-vdW-DF2 single point, with a search for lower electronic states (147 atoms): 98 s on 16 vCPUs (AMD EPYC).", "optB88-vdW single point, with a search for lower electronic states (147 atoms): 108 s on 16 vCPUs (AMD EPYC).", "HSE06-D3(BJ) single point, with a search for lower electronic states (147 atoms): 24 s on one H200.", "ωB97M-V single point, with a search for lower electronic states (147 atoms): 44 s on one H200.", "rev-vdW-DF2 single points on 4 structures in the DFT code, with a search for lower electronic states (149 atoms): 302 s on 16 vCPUs (AMD EPYC).", "optB88-vdW single points on 4 structures in the DFT code, with a search for lower electronic states (149 atoms): 795 s on 16 vCPUs (Intel Xeon).", "HSE06-D3(BJ) single points on 4 structures in the DFT code, with a search for lower electronic states (149 atoms): 83 s on one H200.", "ωB97M-V single points on 4 structures in the DFT code, with a search for lower electronic states (149 atoms): 168 s on one H200.", "r²SCAN+rVV10 force constants by finite differences in the DFT code, 6 runs (140 to 149 atoms): 119 to 1,273 s each on 16 vCPUs (AMD EPYC).", "r²SCAN+rVV10 force constants by finite differences in the DFT code, 2 runs (2 to 9 atoms): 25 to 302 s each on 8 vCPUs (AMD EPYC)."]}